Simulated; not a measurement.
{"property": "core-level binding energies and their shifts (XPS)", "surface": "bare Cu(111)", "species": "benzotriazole (benzotriazole), adsorbed whole. 2 of its N are each bonded to 1 Cu of the surface.", "structure_from": "r²SCAN+rVV10 in our DFT code relaxed it, after a search with a learned potential. It's the lowest structure found in which the adsorbate stays whole, and its reactions, which may lead lower, weren't searched for. In that functional it lies at -1.11 eV from the clean slab and the free adsorbate.", "series": ["Core levels after adsorption of aromatic rings on bare Cu(111), changing the ring", "Core levels after adsorption of benzotriazole on the close-packed faces of bare metals, changing the metal", "Core levels after adsorption of benzotriazole on the metals, nitrides and oxides that meet in selective deposition, changing the surface"], "slab": "The slab was cut from the bulk crystal, with 4 atomic layers. The lowest 2 are held at the bulk's places. Here its cell has 64 Cu, 6 C, 3 N and 5 H in all, on 0.88 nm², which makes 1.14 of the added species per nm².", "definition": "A binding energy is the energy that takes one electron out of that atom's core shell, with the other electrons relaxed and the nuclei held, as in the main line of an X-ray photoelectron spectrum (XPS). It counts from the Fermi level. For a shift from a gas, the clean face's work function is added. A shift is this line less the other, so that a positive one is a higher binding energy. Its initial-state part is the change in the depth of the shell's Kohn–Sham level without a hole, and its final-state part is the rest, which is negative where the hole is better screened. Satellites, multiplets and vibrations are left out.", "method": "Plane-wave PAW DFT in VASP 6.6.1, in r²SCAN, RPBE and PBEsol, all on that one structure, with a cutoff of 450 eV, real-space projectors, Gaussian smearing of 0.15 eV, a shifted 4×4 mesh, and the Coulomb kernel cut off across the vacuum. The PAW files are Cu, C, N_GW and H. Each energy is the difference of two self-consistent total energies, with and without the hole (ΔSCF). The hole is spherical and has no spin, and the rest of the core is frozen. The runs have no spin. The electron goes to the Fermi level. Our own classical correction, for a charge and its mirror image with the calculated dipole, takes out the repulsion of the hole's periodic images. Charges are Bader's, from critic2, and count the hole's own. They're only a rough guide to a shift, since a hole makes its atom's basin swell, and the border between two atoms of one element moves easily. So a species' gain of Bader electrons overstates what the hole draws from the slab, most of all where its atom is bonded to the surface. A bond here is a distance within about 0.4 Å of the sum of two covalent radii.", "scale": "The calculation gives only differences, so each functional is made to match one measured line of each element, which no shift depends on: N 1s at 405.52 eV in NH3 gas (as given by Jana and Herbert, 2023); C 1s at 290.84 eV in CH4 gas (as given by Wang and Chong, 2025); Cu 2p3/2 at 932.7 eV from the Fermi level in copper (as given by the X-Ray Data Booklet).", "known_errors": "Our lab check was on faces of metals, clean and with atoms or small molecules. r²SCAN missed 19 measured shifts of the substrate's own top atoms by 0.07 eV on average, or 20% of their mean size (RPBE by 0.06 eV and PBEsol by 0.06 eV), and by 0.1 at most, and had the right sign in 15 of the 15 of 0.2 eV or more. It missed 34 binding energies by 0.20 eV on average, or 0.05% (RPBE by 0.26 eV and PBEsol by 0.27 eV), and by 0.7 at most. In a change of those from one species or surface to another it missed by 0.29 eV, or 23% of the changes' mean size. That met our own marks. It had no case like this one, with such a species on this sort of substrate, so these values' errors may be larger. On the molecules by which we chose the PAW files, r²SCAN's shifts differed on average from those of all-electron PySCF, whose whole core relaxes, by 0.04 eV for N (1%; 8 molecules; 0.02 eV in the final-state part alone), 0.05 eV for C (1%; 10 molecules; 0.03 eV in the final-state part alone) and 0.09 eV for Cu (16%; 3 molecules; 0.10 eV in the final-state part alone). In tests on Al, Cu or Ru, a line moved by 0.02 eV on average and 0.07 at most with the holes twice as far apart, at the same coverage (6 holes, in PBEsol); by 0.01 eV on average and 0.02 at most with a finer k-mesh (6 holes, in PBEsol); by 0.04 eV on average and 0.14 at most with a cutoff of 600 eV and exact projectors (6 holes, in r²SCAN). At the top of a tall species the holes' distance moved one by 0.11 eV. No thicker slab of a metal was tested. No shift of a surface species from a free molecule was checked against measurements, and such a one also has the error of the face's vacuum level. The lines are for this coverage, and include the field of the species in the other cells. In three PBEsol tests outside metals, a quarter of the coverage moved a line by 0.14 to 0.37 eV, or 14 to 27% of the species' change to the vacuum level. A line also depends on its structure: bonds 0.02 Å shorter moved one molecule's Hf 4f by 0.22 eV.", "substrate": {"about": "Its own lines are of a hole in a supercell of 64 atoms of the bulk crystal, at the slab's calculated lattice. The scales' crystals have lattices of their own, so even a pure metal's line can differ a little from the one that sets its scale.", "binding_energy_eV": {"Cu 2p3/2": {"r²SCAN": 932.8, "RPBE": 932.81, "PBEsol": 932.81}}, "clean_face's_work_function_eV": {"r²SCAN": 4.85, "RPBE": 4.61, "PBEsol": 4.92}, "work_function_with_the_species_in_r²SCAN_eV": 3.23}, "lines": [{"line": "N 1s", "atom": "N1", "which_is": "N in benzotriazole, bonded to 2 N, and to Cu of the surface", "atoms_like_it_with_itself": 1, "bond_lengths_ang": {"N": [1.32, 1.35], "surface Cu": [2.08]}, "height_over_the_clean_face's_outermost_heavy_atom_ang": 2.0, "binding_energy_eV": {"r²SCAN": 400.03, "RPBE": 399.97, "PBEsol": 400.19}, "shifts": [{"from": "free benzotriazole's N bonded to 2 N", "eV": {"r²SCAN": -1.27, "RPBE": -1.42, "PBEsol": -1.11}, "initial-state_part_in_r²SCAN_eV": 2.41, "final-state_part_in_r²SCAN_eV": -3.68}], "in_r²SCAN": {"bader_charge_without_and_with_the_hole_e": [-0.15, -0.5], "species'_gain_of_bader_electrons_with_the_hole": 1.09, "correction_for_the_hole's_images_already_included_eV": -0.01}}, {"line": "C 1s", "atom": "C2", "which_is": "C in benzotriazole, bonded to N and 2 C", "atoms_like_it_with_itself": 1, "bond_lengths_ang": {"N": [1.37], "C": [1.4, 1.41]}, "height_over_the_clean_face's_outermost_heavy_atom_ang": 2.9, "binding_energy_eV": {"r²SCAN": 285.8, "RPBE": 285.7, "PBEsol": 285.82}, "shifts": [{"from": "free benzotriazole's C bonded to N and 2 C (the one at 291.17 eV in r²SCAN, 1.38, 1.40 and 1.41 Å from its heavy neighbours)", "eV": {"r²SCAN": -0.52, "RPBE": -0.73, "PBEsol": -0.54}, "initial-state_part_in_r²SCAN_eV": 1.96, "final-state_part_in_r²SCAN_eV": -2.48}], "in_r²SCAN": {"bader_charge_without_and_with_the_hole_e": [0.44, -0.83], "species'_gain_of_bader_electrons_with_the_hole": 0.83, "correction_for_the_hole's_images_already_included_eV": -0.01}}, {"line": "C 1s", "atom": "C3", "which_is": "C in benzotriazole, bonded to N and 2 C", "atoms_like_it_with_itself": 1, "bond_lengths_ang": {"N": [1.36], "C": [1.39, 1.41]}, "height_over_the_clean_face's_outermost_heavy_atom_ang": 3.4, "binding_energy_eV": {"r²SCAN": 286.27, "RPBE": 286.16, "PBEsol": 286.27}, "shifts": [{"from": "free benzotriazole's C bonded to N and 2 C (the one at 291.79 eV in r²SCAN, 1.36, 1.39 and 1.41 Å from its heavy neighbours)", "eV": {"r²SCAN": -0.67, "RPBE": -0.87, "PBEsol": -0.68}, "initial-state_part_in_r²SCAN_eV": 1.79, "final-state_part_in_r²SCAN_eV": -2.46}], "in_r²SCAN": {"bader_charge_without_and_with_the_hole_e": [0.34, -0.82], "species'_gain_of_bader_electrons_with_the_hole": 0.85, "correction_for_the_hole's_images_already_included_eV": -0.01}}, {"line": "N 1s", "atom": "N4", "which_is": "N in benzotriazole, bonded to N and C, and to Cu of the surface", "atoms_like_it_with_itself": 1, "bond_lengths_ang": {"N": [1.32], "C": [1.37], "surface Cu": [2.07]}, "height_over_the_clean_face's_outermost_heavy_atom_ang": 2.0, "binding_energy_eV": {"r²SCAN": 399.43, "RPBE": 399.37, "PBEsol": 399.56}, "shifts": [{"from": "free benzotriazole's N bonded to N and C", "eV": {"r²SCAN": -0.9, "RPBE": -1.06, "PBEsol": -0.78}, "initial-state_part_in_r²SCAN_eV": 2.56, "final-state_part_in_r²SCAN_eV": -3.46}], "in_r²SCAN": {"bader_charge_without_and_with_the_hole_e": [-0.67, -0.85], "species'_gain_of_bader_electrons_with_the_hole": 0.98, "correction_for_the_hole's_images_already_included_eV": 0.0}}, {"line": "N 1s", "atom": "N5", "which_is": "N in benzotriazole, bonded to H, N and C", "atoms_like_it_with_itself": 1, "bond_lengths_ang": {"H": [1.01], "N": [1.35], "C": [1.36]}, "height_over_the_clean_face's_outermost_heavy_atom_ang": 2.9, "binding_energy_eV": {"r²SCAN": 401.04, "RPBE": 400.96, "PBEsol": 401.06}, "shifts": [{"from": "free benzotriazole's N bonded to H, C and N", "eV": {"r²SCAN": -1.03, "RPBE": -1.22, "PBEsol": -1.0}, "initial-state_part_in_r²SCAN_eV": 1.92, "final-state_part_in_r²SCAN_eV": -2.95}], "in_r²SCAN": {"bader_charge_without_and_with_the_hole_e": [-0.87, -1.01], "species'_gain_of_bader_electrons_with_the_hole": 0.92, "correction_for_the_hole's_images_already_included_eV": 0.0}}, {"line": "C 1s", "atom": "C6", "which_is": "C in benzotriazole, bonded to H and 2 C", "atoms_like_it_with_itself": 4, "bond_lengths_ang": {"H": [1.08], "C": [1.38, 1.4]}, "height_over_the_clean_face's_outermost_heavy_atom_ang": 3.2, "binding_energy_eV": {"r²SCAN": 284.51, "RPBE": 284.45, "PBEsol": 284.55}, "shifts": [{"from": "free benzotriazole's C bonded to H and 2 C (the mean of 4 such atoms, at 290.61 eV in r²SCAN, which lie from 290.48 to 290.77)", "eV": {"r²SCAN": -1.25, "RPBE": -1.43, "PBEsol": -1.21}, "initial-state_part_in_r²SCAN_eV": 1.51, "final-state_part_in_r²SCAN_eV": -2.76}], "in_r²SCAN": {"bader_charge_without_and_with_the_hole_e": [0.07, -1.27], "species'_gain_of_bader_electrons_with_the_hole": 0.93, "range_of_the_like_atoms'_initial-state_shifts_from_this_one_eV": [-0.09, 0.19], "correction_for_the_hole's_images_already_included_eV": 0.0}}, {"line": "Cu 2p3/2", "atom": "Cu7", "which_is": "surface Cu bonded to 9 Cu, and to N of the species", "atoms_like_it_with_itself": 2, "bond_lengths_ang": {"Cu": "2.50 to 2.60", "species N": [2.07]}, "height_over_the_clean_face's_outermost_heavy_atom_ang": 0.1, "binding_energy_eV": {"r²SCAN": 932.64, "RPBE": 932.65, "PBEsol": 932.65}, "shifts": [{"from": "the substrate's own line", "eV": {"r²SCAN": -0.16, "RPBE": -0.16, "PBEsol": -0.16}, "initial-state_part_in_r²SCAN_eV": -0.13, "final-state_part_in_r²SCAN_eV": -0.03}], "in_r²SCAN": {"bader_charge_without_and_with_the_hole_e": [0.16, 0.65], "range_of_the_like_atoms'_initial-state_shifts_from_this_one_eV": [0.0, 0.07], "correction_for_the_hole's_images_already_included_eV": 0.0}}], "agreement_of_the_functionals": {"shifts_whose_sign_they_agree_on": 7, "shifts_whose_sign_they_disagree_on": 0, "their_mean_span": "0.21 eV, or 25% of the shifts' mean size"}, "clean_face's_top_atoms'_binding_energies_in_r²SCAN_eV": ["Cu bonded to 9 Cu, 0.0 Å deep: 932.48", "Cu bonded to 12 Cu, 2.0 Å deep: 932.77"], "structure": {"about": "In Å, with z along the outward normal. The atoms with lines are numbered, and the rest of the species and the slab's nearest atoms follow.", "cell_ang": [[10.07, 0.0, 0.0], [-5.035, 8.721, 0.0], [0.0, 0.0, 22.0]], "atoms": ["N1 0.00 0.00 0.00", "C2 1.79 -0.91 0.86", "C3 1.69 0.39 1.39", "N4 0.73 -1.10 0.01", "N5 0.54 0.88 0.86", "C6 2.88 -1.73 1.15", "Cu7 0.78 -1.81 -1.94", "C 3.85 -1.21 1.97", "C 3.75 0.10 2.49", "C 2.68 0.92 2.22", "H 4.73 -1.80 2.20", "H 4.56 0.47 3.11", "H 2.62 1.93 2.61", "H 0.20 1.83 0.82", "H 2.95 -2.73 0.71", "Cu -0.51 0.45 -1.96", "Cu 2.04 -3.97 -2.05", "Cu -0.50 -3.97 -2.06", "Cu 0.78 -3.21 -4.05", "Cu 3.32 -1.78 -2.07", "Cu -0.47 -1.04 -4.03", "Cu 2.03 -1.06 -4.07", "Cu -1.79 -1.80 -2.08", "Cu 2.08 0.44 -2.14", "Cu 5.81 -6.11 -2.07", "Cu 4.55 -3.95 -2.04", "Cu 3.28 -6.11 -2.05"]}, "run_times": ["the ground state of a slab in VASP, in PBEsol and then RPBE and then r²SCAN (78 atoms): 1,698 s on 16 vCPUs (AMD EPYC).", "a core hole of a slab in VASP, in PBEsol and then RPBE and then r²SCAN, 7 runs (78 atoms): 1,748 to 5,660 s each on 16 vCPUs (AMD EPYC, Intel Xeon)."]}